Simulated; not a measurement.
{"material": "amorphous SiO₂/largely crystalline HfO₂ with an oxide layer of 50% Mg and 50% V, at 3.6×10¹⁴ cations/cm²", "family": "thinner and thicker dipole layers between amorphous silica and largely crystalline hafnia", "design": {"dopant": "V", "codopant": "Mg", "share": 50, "cations": 4}, "added_cations_1e14_per_cm2": {"Mg": 1.81, "V": 1.81}, "method": "Learned potentials made this structure. NEP89 quenched the two films, and PET-MAD relaxed them, and then, with every mass set to 25 u, melted the middle of the stack at 5000 K, held it at 3200 K for 4.5 ps, cooled it to 1400 K in 9 ps and then to 100 K, and relaxed it. r²SCAN at 500 eV (PAW, Γ point, dipole correction) then relaxed it for up to 12 steps, towards 0.12 eV/Å. Atoms tagged 0 stayed where the potentials put them, and those tagged 2 moved as one body. The undoped stacks' and crystalline oxides' values were calculated beforehand in the DFT code, with the same PAW files. A threshold shift is the vacuum step of a blank, which is the same stack with a layer of HfO₂, less this stack's. The blank's layer has as many cations as this one. What HSE06 adds to the blank is taken from a blank with eight. No cell was tested for whether bonds still join the silica to the hafnia.", "check_against_measurements": "At this dose the method failed its check. With La, Al and Y, mean shifts from the blank were 0.165 V off, where predicting no shift gives 0.166, though the three came out in the measured order. From the stack with no layer, which wasn't the check's zero, they were 0.05 V off. The measured values were interpolated or scaled from other doses, and the other elements and quantities are unchecked at this one. Measured with Mg alone, in other stacks: −0.2 V (Ritzenthaler et al., ICICDT 2015) and −0.5 V (Sato et al., VLSI Symposium 2008), both at unknown doses. No measured shift was compared for V.", "limits": "There is no silicon channel, gate metal or fixed charge, and the layer was put at the interface by hand. The potentials have no explicit long-range electrostatics. PET-MAD's energies favour large dipoles more than r²SCAN's do, so it probably exaggerates differences between layers. The slab's free faces can set its gap. The melt's height is fixed by an assumed volume for each oxide, which the added thickness mostly repeats.", "note": "This is one small glass. Its step scatters from glass to glass by 0.6 to 1.2 V, depending on the layer, so only the mean of many is a prediction. A state's shares are as the DFT code divides it among the atoms, and another division would give other shares.", "zero_of_the_shifts": "The blank only adds HfO₂ to HfO₂, which should shift nothing, yet its vacuum step lies 0.21 ± 0.05 V from that of the stack with no layer, for an unknown cause. So the zero of these shifts is unsure by about that much, and those from the blank were mostly more negative than the measured ones. This layer's mean shift is negative from the blank and positive from the stack with no layer, so the calculation doesn't show which way it moves a threshold.", "threshold_shift_of_all_cells_V": {"mean": -0.188, "standard_error": 0.069, "cells": 125, "mean_from_the_stack_with_no_layer": 0.022}, "r2SCAN": {"vacuum_step_hafnia_less_silica_eV": -0.926, "slab_gap_eV": 1.326, "highest_filled_state_shares": {"O": 0.94, "Si": 0.0, "Hf": 0.06, "V": 0.0, "Mg": 0.0}, "lowest_empty_state_shares": {"O": 0.22, "Si": 0.0, "Hf": 0.02, "V": 0.76, "Mg": 0.0}, "threshold_shift_V": -0.157, "largest_force_left_eV_per_angstrom": 0.087, "dopants": {"Mg": {"effective_coordination_number": 4.33, "oxygen_bond_angstrom": 2.062, "share_of_its_oxygens_on_Si": 0.6, "share_of_its_oxygens_on_Hf": 0.6}, "V": {"effective_coordination_number": 3.72, "oxygen_bond_angstrom": 1.725, "share_of_its_oxygens_on_Si": 0.22, "share_of_its_oxygens_on_Hf": 0.89}}, "Si_O_Si_bridges": 40, "oxygens_on_one_Si": 16, "O_O_bonds": 0}, "structure_from_the_learned_potentials": {"cell_angstrom": [10.5, 10.5, 28.0], "elements": "O O Si Si Si Si O Si O O O Si O O O O O O O O Si Si Si Si O O O O O O O Si O O O O O O Si O Si O O O Si Si Si Si O O Si Si Si O O O Si O O O O O O Si Si Si O O O O O O Hf O O O Hf O Hf O O Hf Hf O Hf O O O O Hf O Hf Hf O O O O O O O O O O O O O O O O Hf O O Hf Hf O Hf O O O O Hf Hf Hf O Hf Hf Hf Hf O O O O O O Hf O O O O Hf Hf O O Hf V O O O O Mg O Mg O V O", "tags": "01000011111001110101001001000010001001101101101111101111101100010011000011211122222122212221112211222121211111121222211212121221121122211211212111111111111", "positions_angstrom": [[1.488, 1.186, 7.019], [3.691, 1.588, 9.967], [5.208, 3.607, 6.363], [2.001, 6.512, 8.584], [0.108, 1.765, 7.714], [2.524, 10.424, 6.793], [0.135, 3.208, 11.479], [8.172, 0.101, 11.896], [5.482, 1.624, 14.879], [3.359, 6.145, 12.165], [7.117, 1.156, 12.429], [10.142, 4.735, 8.014], [2.964, 9.984, 8.312], [7.746, 7.128, 10.102], [6.508, 8.452, 17.885], [0.965, 4.934, 17.131], [0.076, 7.246, 5.22], [0.535, 0.162, 17.054], [6.92, 10.474, 6.232], [9.535, 5.256, 15.58], [5.449, 0.636, 6.566], [6.545, 5.991, 6.505], [4.669, 5.313, 11.672], [3.738, 6.014, 6.228], [5.057, 3.62, 7.98], [6.865, 4.44, 10.121], [7.717, 6.801, 5.749], [5.443, 2.107, 5.886], [2.614, 6.814, 5.396], [1.752, 9.341, 5.862], [2.248, 7.19, 10.012], [5.653, 4.68, 9.043], [9.348, 0.839, 7.204], [1.266, 7.563, 7.588], [7.444, 9.656, 10.828], [9.539, 5.99, 7.193], [3.376, 6.123, 7.813], [4.021, 9.905, 10.686], [10.046, 4.675, 11.036], [9.103, 8.836, 6.335], [1.872, 8.252, 14.125], [0.362, 1.769, 9.289], [10.342, 3.314, 7.233], [9.536, 0.824, 11.293], [7.397, 5.787, 10.95], [9.23, 7.217, 6.149], [3.303, 0.789, 11.366], [2.246, 4.516, 18.018], [4.465, 5.162, 10.045], [9.466, 4.534, 9.497], [0.307, 1.717, 10.886], [4.172, 0.146, 9.191], [1.991, 6.716, 11.533], [8.698, 5.229, 11.798], [0.736, 5.694, 11.484], [1.614, 8.072, 12.436], [0.194, 1.143, 15.754], [7.96, 9.428, 8.429], [1.582, 0.762, 11.431], [9.876, 8.676, 10.189], [6.523, 4.466, 5.937], [3.907, 4.44, 5.8], [3.986, 0.092, 6.046], [8.324, 8.668, 9.85], [1.427, 7.761, 5.971], [8.323, 10.082, 7.002], [6.116, 6.078, 11.949], [4.74, 3.891, 12.386], [5.176, 6.732, 6.038], [1.083, 5.178, 8.624], [6.45, 5.825, 8.156], [5.37, 0.556, 8.185], [9.318, 4.242, 17.416], [5.719, 4.908, 15.326], [7.484, 4.255, 20.958], [9.268, 0.648, 15.122], [7.314, 1.842, 18.696], [9.218, 2.808, 18.905], [7.484, 8.036, 22.337], [0.489, 6.789, 20.755], [3.984, 4.261, 20.967], [5.735, 5.371, 21.241], [3.982, 8.039, 22.343], [9.074, 8.19, 19.321], [5.734, 0.127, 21.25], [0.484, 4.26, 20.967], [9.234, 1.49, 22.73], [7.55, 3.215, 16.938], [2.233, 1.495, 22.737], [3.984, 2.791, 22.361], [5.734, 1.492, 22.727], [0.45, 1.634, 18.632], [7.738, 6.996, 18.665], [5.724, 5.822, 18.984], [2.234, 9.187, 22.774], [2.234, 3.939, 22.78], [2.111, 3.056, 18.666], [5.518, 2.852, 18.456], [9.23, 3.935, 22.779], [0.487, 9.514, 20.957], [3.976, 1.542, 20.774], [9.099, 5.466, 18.998], [2.232, 6.744, 22.721], [7.35, 0.63, 17.11], [7.482, 1.537, 20.772], [2.058, 6.8, 14.817], [8.978, 9.592, 12.896], [3.753, 5.003, 17.49], [1.488, 1.216, 14.804], [7.623, 5.352, 14.809], [9.297, 8.111, 16.668], [3.972, 6.79, 20.757], [0.496, 6.74, 16.063], [0.486, 8.037, 22.342], [5.736, 9.183, 22.769], [2.234, 0.133, 21.255], [7.484, 9.51, 20.951], [0.321, 8.516, 14.649], [7.484, 5.726, 16.986], [3.982, 9.514, 20.957], [8.731, 8.903, 14.785], [0.484, 2.79, 22.362], [3.5, 0.781, 15.029], [9.235, 6.74, 22.709], [10.373, 9.016, 18.177], [9.234, 5.371, 21.241], [2.234, 5.377, 21.246], [3.936, 1.327, 18.452], [5.729, 0.413, 19.12], [5.737, 3.937, 22.78], [3.369, 1.924, 16.663], [1.195, 7.697, 17.602], [5.732, 6.743, 22.708], [0.486, 1.542, 20.775], [7.484, 2.788, 22.358], [4.532, 10.269, 16.792], [9.466, 0.272, 19.119], [9.233, 9.18, 22.767], [2.315, 5.678, 19.198], [5.807, 4.488, 17.203], [9.236, 0.127, 21.25], [2.198, 0.424, 19.115], [7.482, 6.784, 20.753], [5.892, 2.507, 13.2], [6.194, 9.792, 16.909], [7.492, 3.421, 14.023], [6.794, 9.396, 15.373], [3.878, 7.815, 18.134], [3.881, 1.214, 12.81], [7.613, 1.809, 15.443], [10.414, 2.502, 16.677], [0.206, 9.415, 11.717], [8.008, 7.171, 14.199], [3.973, 6.458, 18.877], [2.94, 9.388, 14.428]]}, "structure_after_r2SCAN": {"cell_angstrom": [10.5, 10.5, 28.0], "elements": "O O Si Si Si Si O Si O O O Si O O O O O O O O Si Si Si Si O O O O O O O Si O O O O O O Si O Si O O O Si Si Si Si O O Si Si Si O O O Si O O O O O O Si Si Si O O O O O O Hf O O O Hf O Hf O O Hf Hf O Hf O O O O Hf O Hf Hf O O O O O O O O O O O O O O O O Hf O O Hf Hf O Hf O O O O Hf Hf Hf O Hf Hf Hf Hf O O O O O O Hf O O O O Hf Hf O O Hf V O O O O Mg O Mg O V O", "tags": "01000011111001110101001001000010001001101101101111101111101100010011000011211122222122212221112211222121211111121222211212121221121122211211212111111111111", "positions_angstrom": [[1.488, 1.186, 7.019], [3.647, 1.564, 9.971], [5.208, 3.607, 6.363], [2.001, 6.512, 8.584], [0.108, 1.765, 7.714], [2.524, 10.424, 6.793], [0.074, 3.129, 11.478], [8.103, -0.012, 11.926], [5.31, 1.518, 14.877], [3.336, 6.066, 12.172], [7.024, 0.97, 12.553], [10.142, 4.735, 8.014], [2.964, 9.984, 8.312], [7.684, 7.094, 10.137], [6.316, 8.233, 17.764], [0.754, 4.706, 17.046], [0.076, 7.246, 5.22], [0.326, -0.064, 16.95], [6.92, 10.474, 6.232], [9.331, 5.067, 15.496], [5.449, 0.636, 6.566], [6.545, 5.991, 6.505], [4.64, 5.229, 11.672], [3.738, 6.014, 6.228], [5.057, 3.62, 7.98], [6.863, 4.405, 10.107], [7.717, 6.801, 5.749], [5.443, 2.107, 5.886], [2.614, 6.814, 5.396], [1.752, 9.341, 5.862], [2.241, 7.156, 10.028], [5.653, 4.68, 9.043], [9.348, 0.839, 7.204], [1.266, 7.563, 7.588], [7.381, 9.618, 10.794], [9.539, 5.99, 7.193], [3.376, 6.123, 7.813], [4.016, 9.871, 10.665], [10.021, 4.605, 11.028], [9.103, 8.836, 6.335], [1.734, 8.081, 14.13], [0.288, 1.71, 9.297], [10.342, 3.314, 7.233], [9.461, 0.757, 11.347], [7.377, 5.736, 10.971], [9.23, 7.217, 6.149], [3.226, 0.714, 11.33], [2.034, 4.272, 17.92], [4.473, 5.175, 10.038], [9.458, 4.502, 9.486], [0.23, 1.633, 10.891], [4.172, 0.146, 9.191], [1.972, 6.631, 11.528], [8.684, 5.168, 11.798], [0.731, 5.599, 11.455], [1.537, 7.955, 12.436], [0.008, 0.929, 15.657], [7.96, 9.428, 8.429], [1.518, 0.67, 11.386], [9.83, 8.61, 10.161], [6.523, 4.466, 5.937], [3.907, 4.44, 5.8], [3.986, 0.092, 6.046], [8.278, 8.627, 9.838], [1.427, 7.761, 5.971], [8.323, 10.082, 7.002], [6.102, 5.951, 12.005], [4.669, 3.765, 12.297], [5.176, 6.732, 6.038], [1.083, 5.178, 8.624], [6.45, 5.825, 8.156], [5.37, 0.556, 8.185], [9.106, 4.027, 17.314], [5.511, 4.705, 15.208], [7.26, 4.015, 20.848], [9.077, 0.441, 15.033], [7.098, 1.628, 18.598], [9.005, 2.587, 18.804], [7.261, 7.796, 22.227], [0.265, 6.549, 20.645], [3.76, 4.021, 20.857], [5.511, 5.132, 21.131], [3.758, 7.799, 22.232], [8.88, 7.967, 19.239], [5.511, -0.113, 21.139], [0.26, 4.02, 20.857], [9.01, 1.25, 22.619], [7.336, 2.999, 16.863], [2.009, 1.255, 22.627], [3.76, 2.551, 22.251], [5.51, 1.252, 22.617], [0.229, 1.411, 18.534], [7.556, 6.788, 18.561], [5.506, 5.589, 18.864], [2.01, 8.947, 22.664], [2.01, 3.699, 22.67], [1.893, 2.829, 18.606], [5.294, 2.625, 18.354], [9.007, 3.695, 22.669], [0.263, 9.274, 20.847], [3.753, 1.302, 20.664], [8.879, 5.243, 18.89], [2.009, 6.505, 22.61], [7.183, 0.412, 17.026], [7.259, 1.297, 20.662], [1.905, 6.611, 14.779], [8.906, 9.408, 12.849], [3.538, 4.744, 17.388], [1.288, 1.008, 14.691], [7.43, 5.207, 14.725], [9.135, 7.901, 16.605], [3.748, 6.55, 20.646], [0.312, 6.53, 15.994], [0.262, 7.797, 22.232], [5.512, 8.943, 22.659], [2.01, -0.107, 21.144], [7.26, 9.27, 20.84], [0.178, 8.337, 14.623], [7.269, 5.511, 16.872], [3.759, 9.274, 20.847], [8.576, 8.726, 14.743], [0.26, 2.55, 22.251], [3.322, 0.629, 14.97], [9.012, 6.5, 22.599], [10.226, 8.788, 18.141], [9.01, 5.131, 21.131], [2.01, 5.137, 21.136], [3.722, 1.096, 18.367], [5.522, 0.176, 19.005], [5.513, 3.697, 22.67], [3.121, 1.736, 16.597], [1.023, 7.458, 17.532], [5.508, 6.503, 22.597], [0.262, 1.302, 20.664], [7.26, 2.548, 22.247], [4.342, 10.094, 16.699], [9.262, 0.04, 19.017], [9.009, 8.94, 22.657], [2.104, 5.445, 19.087], [5.596, 4.259, 17.076], [9.012, -0.113, 21.14], [1.972, 0.172, 19.008], [7.259, 6.544, 20.643], [5.75, 2.366, 13.19], [6.002, 9.595, 16.817], [7.354, 3.273, 13.967], [6.61, 9.222, 15.28], [3.703, 7.552, 18.027], [3.761, 1.115, 12.793], [7.454, 1.613, 15.365], [10.207, 2.282, 16.574], [0.134, 9.292, 11.724], [7.858, 7.023, 14.125], [3.775, 6.2, 18.785], [2.796, 9.218, 14.446]]}, "run_times": ["melt and quench of 2 cells with the learned potential PET-MAD, 64 runs (155 atoms): 1,816 to 5,618 s each on 4 vCPUs (AMD EPYC, Intel Xeon).", "r²SCAN relaxation, 128 runs (155 atoms): 90 to 798 s each on 16 vCPUs (AMD EPYC, Intel Xeon).", "HSE06 single point, 4 runs (155 atoms): 434 to 780 s each on 16 vCPUs (AMD EPYC)."]}